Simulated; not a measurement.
{"formula": "InGaP2", "space_group": "I-42d", "property": "point defect", "of": {"defect": "interstitial Ga"}, "method": {"name": "r²SCAN supercell at one k-point, searched from several starting structures in PBEsol, corrected for its size, and set against HSE06's band edges", "program": "VASP 6.6.1, with our DFT code for the band edges and the permittivity, and pydefect 0.10.1 for the correction", "known_error": "This sort of defect wasn't checked systematically, but donors' levels deeper than 0.1 eV were 0.4 eV from measured ones on average, and anion vacancies' 0.6 eV; formation energies were 0.5 eV off for Schottky and Frenkel pairs, nearly all in halides, and a like calculation of neutral oxygen vacancies was 0.8 eV off."}, "notes": ["Charges from +3 to +1 were calculated, in a supercell of 48 atoms whose images lie 10.6 Å apart. There, at one mean-value k-point, away from Γ, VASP relaxed seven defect structures with PBEsol, and then, with r²SCAN, the best at each charge that the defect held. A relaxation stops, often at its first step in the second functional, once it is predicted to gain under 4 meV more in the first or 8 meV in the second, and that gain is counted. One that runs out of steps may have up to 50 meV left. The size correction (after Kumagai and Oba) uses a static permittivity of 12.1 to 12.2 by axis.", "The remaining notes are on the crystal's structure and ground state.", "The gap in r²SCAN is typically 20 to 30% too narrow, by our tests."], "caution": "Some of these results are doubtful; see the notes after them.", "values": {"host_band_gap_eV": 1.97, "stable_charges": [3, 2, 1, 0], "further_charges_may_be_stable": true, "transition_levels": [{"charges": "+3/+2", "above_valence_band_eV": 0.22, "below_conduction_band_eV": 1.75}, {"charges": "+2/+1", "above_valence_band_eV": 0.55, "below_conduction_band_eV": 1.42}, {"charges": "+1/0", "above_valence_band_eV": 1.95, "below_conduction_band_eV": 0.01, "kind": "shallow donor"}], "formation_energy_with_fermi_level_at_valence_band_top_eV": {"+3": 1.32, "+2": 1.54, "+1": 2.09, "0": 4.04}, "formation_energy_with_fermi_level_in_mid_gap_eV": 3.07, "growth_for_these_energies": {"favours_the_defect": "most", "chemical_potentials_from_elements_at_0_K_eV": {"Ga": -0.3}, "in_equilibrium_with": ["the phases into which the crystal would decompose, in its place", "elemental In", "solid GaP from the Materials Project"]}, "opposite_growth": {"chemical_potentials_from_elements_at_0_K_eV": {"Ga": -1.05}, "in_equilibrium_with": ["the phases into which the crystal would decompose, in its place", "elemental P", "solid InP from the Materials Project"], "adds_to_formation_energy_eV": 0.76}, "unpaired_electrons": {"+3": 0, "+2": 1, "+1": 0}, "capture_of_a_carrier": {"charge_before": 2, "captures": "electron", "zero_phonon_line_eV": 1.41, "relaxation_energy_eV": 0.1, "mean_phonon_energy_meV": null, "huang_rhys_factor": null, "classical_barrier_to_nonradiative_capture_eV": null, "emission_peak_if_radiative_eV": 1.32, "emission_width_at_300_K_eV": 0.17}}, "structure": {"cell": {"a": 5.69, "c": 11.279}, "sites": [["In", "4a", 0, 0, 0], ["Ga", "4b", 0, 0, 0.5], ["P", "8d", 0.2771, 0.25, 0.125]], "relaxed_in": "r²SCAN", "starting_structure": "a calculated one from the Alexandria database"}, "ground_state": {"method": "r²SCAN", "program": "our DFT code", "energy_above_hull_meV_per_atom": 12, "magnetic_order": "none"}, "notes_on_the_results": {"notes": ["Aligned by the mean electrostatic potential, HSE06's valence-band top lies 0.25 eV below r²SCAN's, and its conduction-band bottom 0.13 eV above r²SCAN's, whose gap is 1.59 eV with the supercell's settings. Unless it is said below, a deep level stays put while those edges move, so its depth changes by that edge's shift.", "The level (+1/0) is shallow: no supercell had that charge, and a hydrogen-like model with a calculated band mass of 0.12 free-electron masses binds it by roughly 0.011 eV.", "At a charge of +3, it has 4 P at 2.39 to 2.43 Å. At a charge of +2, with one unpaired electron and 34% of the atoms' spin on one Ga, it has 4 P at 2.45 to 2.48 Å, 2 Ga at 2.95 Å and 1 In at 2.96 Å. At a charge of +1, it has 4 P at 2.49 to 2.54 Å, 3 Ga at 2.91 to 2.97 Å and 3 In at 2.93 to 2.98 Å.", "These energies put the crystal 12 meV per atom above its competing phases of other formulas, which is within the functional's error, so it is taken as level with them, which narrows the chemical potentials' range or fixes them. From its element at 0 K, whatever else that would form, it costs 0.30 eV less.", "At a charge of +2 the defect can capture an electron from the conduction-band bottom, which frees 1.41 eV. The atoms then move, by 1.6 amu^½ Å in mass-weighted distance, and give 0.10 eV to phonons, so the emission peaks at 1.32 eV. Of that relaxation, 0.03 eV is the correction for the cell's size, mostly for the ions' polarisation beyond it. The motion and its forces are only those within the cell. They relax too little within the cell for the phonons' energy to be told from noise, but by a classical estimate the band is 0.17 eV wide at half its height at 300 K. As it came, that energy is 31 meV, for a Huang–Rhys factor of 3.2, which is only for information. The two states' parabolas cross 4.4 eV up, which is the classical barrier to capture without light. Any error in HSE06's gap passes into these energies. With so little relaxation the barrier can't be told from noise either. In our tests in GaN, this method's emission peaks were 0.15 to 0.9 eV too low.", "No run was made at a charge of 0, so a deeper state there isn't ruled out. No run was made at a negative charge, since the search stops where PBEsol shows no level of the defect's own for more electrons, so such a state isn't ruled out. That near the valence-band top, and at so high a charge, (+3/+2) may not lie in the gap at all, given the error of the correction for the cell's size. Not every starting structure settled in the search for a distortion that traps an electron at a charge of +3, so a lower state at a charge of +2 may have been missed.", "The size correction reaches 1.6 eV, so the energy at a charge of +3 is less sure. The level (+3/+2) lies inside r²SCAN's own valence band, and would leave the gap if it moved with that edge to HSE06's. Each charge's spin was chosen in PBEsol, at a k-point that splits degenerate levels, so a higher one may be the true one. Only its likeliest places were calculated, so a lower one may have been missed. Only the nearest neighbours are listed, so longer bonds may be left out.", "The remaining notes are on the crystal's structure and ground state.", "Learned potentials relaxed some other structures of this formula and put them higher, and DFT didn't calculate them, so one may still be lower."]}, "run_times": {"this_property": ["Our DFT code, r²SCAN single point (8 atoms, 75 k-points): 7 s on 4 vCPUs (AMD EPYC).", "Our DFT code, HSE06 single point with band energies (8 atoms, 75 k-points, bands at 3 k-points): 41 s on 16 vCPUs (Intel Xeon).", "Our DFT code, r²SCAN single point with band energies (8 atoms, 5×5×5 k-mesh, bands at 4 k-points): 5 s on 4 vCPUs (AMD EPYC).", "Our DFT code, r²SCAN DFPT Γ-point phonons, permittivity and Born charges with their ground state (8 atoms, 75 k-points, 8×8×8 k-mesh for the density and further k-points of its own for the field's response): 34 s on 16 vCPUs (AMD EPYC).", "pydefect, finite-size charge corrections, 12 runs: 2 s each on 4 vCPUs, summing to 24 s.", "Its runs, timed or not, include those on the perfect crystal, and any on an element, but not those behind its hull of competing phases."]}}